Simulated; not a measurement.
{"formula": "CsAl(NH2)4", "space_group": "P4/n", "property": "relaxed structure and formation energy", "method": {"name": "r²SCAN+rVV10", "program": "dft", "known_error": "On layered crystals in our tests, it missed measured formation enthalpies by 0.08 eV per atom and volumes by 1.9% on average. Its competing phases and elements may have used one too. Put on one zero, their energies agreed within 0.13 meV per atom in nine of ten, but about one magnetic run in fifty ended in another state."}, "notes": ["The hull is built from a list of measured and predicted phases of these elements, in the same method. Most of those were relaxed by a learned potential and then loosely by DFT, which in a few left the potential's cell as it was.", "The formation energy leaves out zero-point energy, which matters with so much hydrogen, and in our tests those of compounds rich in N–H bonds lay 0.06 to 0.19 eV per atom below their measured enthalpies.", "A label such as H1 counts that element's sites, in the structure's order.", "The formation energy is relative to bcc Cs, fcc Al, N₂ molecules and H₂ molecules.", "Our list of phases has no other structure of this formula, so none was compared.", "The gap in r²SCAN+rVV10 is typically 20 to 30% too narrow, by our tests."], "caution": "Some of these results are doubtful; see the notes after them.", "structure": {"origin_choice": 2, "cell": {"a": 7.389, "c": 5.212}, "sites": [["Cs", "2c", 0.25, 0.25, 0.2491], ["Al", "2a", 0.25, 0.75, 0], ["N", "8g", 0.0762, 0.6698, 0.2283], ["H", "8g", 0.0345, 0.4095, 0.7959], ["H", "8g", 0.0702, 0.7283, 0.404]], "relaxed_in": "r²SCAN+rVV10", "before_relaxation": {"source": "a measured one from the Crystallography Open Database", "space_group": "P4/n", "origin_choice": 2, "cell": {"a": 7.563, "c": 5.354}, "sites": [["Cs", "2c", 0.25, 0.25, 0.277], ["Al", "2a", 0.25, 0.75, 0], ["N", "8g", 0.082, 0.665, 0.218], ["H", "8g", 0, 0.37, 0.87], ["H", "8g", 0.07, 0.69, 0.43]]}}, "values": {"formation_energy_eV_per_atom": -0.607, "energy_above_hull_meV_per_atom": 0, "cohesive_energy_eV_per_atom": 3.63, "band_gap_eV": 3.99, "gap_is_direct": false, "least_direct_gap_eV": 4.04, "density_g_per_cm3": 2.61, "volume_Å3_per_atom": 10.16, "magnetic_order": "none", "dimensions_of_bonding": 3, "is_polar": false, "nearest_neighbours_Å": {"N–H": 1.01, "Al–N": 1.85, "Cs–N": 3.36}, "neighbours": {"Cs": "12 N (4 at 3.36, 4 at 3.51 and 4 at 3.69 Å) [CsN₁₂ cuboctahedron]", "Al": "4 N at 1.85 Å [AlN₄ tetrahedron, angles 100 to 114°]", "N": "2 H at 1.01 Å (109° apart), 1 Al at 1.85 Å and 3 Cs (1 at 3.36, 1 at 3.51 and 1 at 3.69 Å)", "H1": "1 N at 1.01 Å, facing 1 N at 2.51 Å (N–H···N 168°)", "H2": "1 N at 1.01 Å, facing 1 N at 2.51 Å (N–H···N 157°)"}, "shortest_distances_of_other_pairs_Å": {"Cs–Al": 3.92}, "lowest_mixture_of_other_formulas": [{"formula": "Cs(NH3)NH2", "space_group": "Pnma", "share_of_atoms": 0.571, "formation_energy_eV_per_atom": -0.427, "structure_is_from": "the Materials Project"}, {"formula": "NH3", "space_group": "P2_13", "share_of_atoms": 0.286, "formation_energy_eV_per_atom": -0.365, "structure_is_from": "the Materials Project"}, {"formula": "AlN", "space_group": "P6_3mc", "share_of_atoms": 0.143, "formation_energy_eV_per_atom": -1.678, "structure_is_from": "the Materials Project"}], "energy_above_that_mixture_meV_per_atom": -19}, "measured": ["Measured at an unlisted temperature: a = 7.563 Å and c = 5.354 Å (Jacobs and Jänichen, Journal of the Less-Common Metals 159, 315, 1990; COD 1535955). The relaxed volume is 7.1% smaller. In the measured cell, the relaxed fractional coordinates put every atom but H within 0.15 Å of its measured place, and every H within 0.57 Å. A measured place of H is often rough, above all where it was found with X-rays, which hardly see H and put it too near the atom that it is bonded to.", "Measured: volume 11.03 Å³/atom (diffraction).", "Measured: volume 10.94 Å³/atom (diffraction)."], "notes_on_the_results": {"notes": ["DFT reaches this structure both by itself and after a learned potential has taken the relaxation's first steps. No distortion of lower symmetry was looked for, except any that an order of spins or orbitals brings, so the crystal may be unstable against one.", "Its volume ends 7% smaller than in the measured structure from which it began, which is beyond the usual error.", "The strongest bonds, judged by their lengths, form layers, but the longer bonds between those add up to enough for the network to count as three-dimensional. They wouldn't if all were about 0.1 Å longer, so calling it three-dimensional says little about how firmly the layers hold.", "No moments survive from a start with parallel spins.", "The band gap is indirect, from a point near k = (0.45, 0.48, 0.09) to Γ. The least direct gap lies at Γ. Here k is in the reciprocal axes of the conventional cell."]}, "run_times": {"relaxation_and_ground_state": ["The learned potential PET-MAD, first guess at the structure, which DFT may not use (28 atoms): 12 s on 4 vCPUs (Intel Xeon).", "r²SCAN+rVV10 single point, 3 runs (28 atoms): from 7 s to 10 s (both of those: 45 k-points, spin-polarised) on 16 vCPUs (AMD EPYC), summing to 24 s.", "r²SCAN+rVV10 relaxation, 2 runs (28 atoms): 10 s (45 k-points, 8 steps) and 10 s (24 k-points, 10 steps) on 16 vCPUs (AMD EPYC).", "r²SCAN+rVV10 single point with band energies, 3 runs (28 atoms, 45 k-points): from 4 s (bands at 15 k-points) to 8 s (bands at 48 k-points) on 16 vCPUs (AMD EPYC), summing to 18 s.", "Together these used 17 vCPU-minutes."]}}